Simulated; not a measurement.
{"series": "Decomposition of MCl4 in the gas", "what_changes": "the metal M", "about": "These values are gathered from the members' own records, and the series may have further members that aren't given here. A pair of members is compared in the methods that have both. The methods disagree on it if two put it in opposite orders, each by more than any stated margin, and it's otherwise too close to tell if one is within that margin. Signs are counted likewise. A percentage is null where the mean size is within the margin. Agreement between methods doesn't show that they're right.", "quantities": [{"quantity": "log10 of the forward rate per second of the first step of decomposition, or of a ceiling on it, at 300 °C", "methods_and_checks": ["Single points in Gaussian bases in the DFT code, on PBE0-D3(BJ) structures, for the single steps that a search with the learned potential OrbMol-v2 found likeliest. Saddles have transition-state theory's rates, and bonds that break without one a ceiling, from rejoining at every collision. The rates are for 10 Pa of the vapour in 100 Pa of N2, and are forward ones alone, so less is lost where the products rejoin. Surfaces, chains and routes of several steps aren't counted, and can be far faster. Against 5 measured rates of silanes' and aluminium alkyls' eliminations at high pressure, the rates were off by a mean factor of 18.1 in ωB97M-V, 19.8 in PBE0-D3(BJ) and 86.0 in r²SCAN-D4. As free-energy barriers, in ωB97M-V, 8 differences between them of over 0.2 eV (0.68 on average) were 29% off, and 100% had the right sign. So ωB97M-V missed our pass mark (tenfold, with differences under 50% off and 85% right in sign). No transition metal's rate was checked, nor the slowing at low pressure."], "members": [{"member": "TiCl4", "note": "In ωB97M-V at 300 °C the fastest is TiCl4 → TiCl3 + Cl, which has only a ceiling. Each channel is weighted by the share of the formula units that are in its reactant.", "ωB97M-V": -15.8, "PBE0-D3(BJ)": -17.2, "r²SCAN-D4": -20.2, "ωB97M(2)": -17.9, "CCSD(T)": -17.6}, {"member": "ZrCl4", "note": "In ωB97M-V at 300 °C the fastest is ZrCl4 → ZrCl3 + Cl, which has only a ceiling. Each channel is weighted by the share of the formula units that are in its reactant.", "ωB97M-V": -26.0, "PBE0-D3(BJ)": -26.1, "r²SCAN-D4": -26.8, "ωB97M(2)": -26.0, "CCSD(T)": -25.7}, {"member": "NbCl4", "note": "In ωB97M-V at 300 °C the fastest is NbCl4 → NbCl3 + Cl, which has only a ceiling. It's for single molecules, with no oligomer counted.", "ωB97M-V": -19.4, "PBE0-D3(BJ)": -19.9, "r²SCAN-D4": -21.0, "ωB97M(2)": -19.7, "CCSD(T)": -19.1}, {"member": "MoCl4", "note": "In ωB97M-V at 300 °C the fastest is MoCl4 → MoCl3 + Cl, which has only a ceiling. Each channel is weighted by the share of the formula units that are in its reactant. Its own record has doubts.", "ωB97M-V": -13.3, "PBE0-D3(BJ)": -14.2, "r²SCAN-D4": -16.1, "ωB97M(2)": -14.1, "CCSD(T)": -13.0}, {"member": "RuCl4", "note": "In ωB97M-V at 300 °C the fastest is RuCl4 → RuCl3 + Cl, which has only a ceiling. Each channel is weighted by the share of the formula units that are in its reactant. Its own record has doubts.", "ωB97M-V": -6.2, "PBE0-D3(BJ)": -6.5, "r²SCAN-D4": -7.9, "ωB97M(2)": -8.1, "CCSD(T)": -5.9}, {"member": "HfCl4", "note": "In ωB97M-V at 300 °C the fastest is HfCl4 → HfCl3 + Cl, which has only a ceiling. Each channel is weighted by the share of the formula units that are in its reactant.", "ωB97M-V": -28.7, "PBE0-D3(BJ)": -28.4, "r²SCAN-D4": -28.9, "ωB97M(2)": -28.6, "CCSD(T)": -28.5}, {"member": "TaCl4", "note": "In ωB97M-V at 300 °C the fastest is TaCl4 → TaCl3 + Cl, which has only a ceiling. It's for single molecules, with no oligomer counted. Its own record has doubts.", "ωB97M-V": -21.8, "PBE0-D3(BJ)": -23.0, "r²SCAN-D4": -23.2, "ωB97M(2)": -22.0, "CCSD(T)": -21.1}, {"member": "WCl4", "note": "In ωB97M-V at 300 °C the fastest is WCl4 → WCl3 + Cl, which has only a ceiling. It's for single molecules, with no oligomer counted.", "ωB97M-V": -16.7, "PBE0-D3(BJ)": -17.1, "r²SCAN-D4": -18.6, "ωB97M(2)": -17.1, "CCSD(T)": -16.2}], "agreement": {"margin": 0.5, "all methods": {"on_each_member's_sign": {"agree": 8, "disagree": 0}, "on_each_pair's_order": {"agree": 27, "disagree": 1}}, "PBE0-D3(BJ) against ωB97M-V": {"on_each_member's_sign": {"agree": 8, "disagree": 0}, "on_each_pair's_order": {"agree": 27, "disagree": 0, "too_close_to_tell": 1}, "mean_difference": -0.562, "mean_absolute_difference_as_percent_of_the_mean_size": 3.4, "mean_absolute_difference_in_changes_between_members_as_percent_of_their_mean_size": 8.0}, "r²SCAN-D4 against ωB97M-V": {"on_each_member's_sign": {"agree": 8, "disagree": 0}, "on_each_pair's_order": {"agree": 27, "disagree": 1}, "mean_difference": -1.85, "mean_absolute_difference_as_percent_of_the_mean_size": 10.0, "mean_absolute_difference_in_changes_between_members_as_percent_of_their_mean_size": 17.0}, "ωB97M(2) against ωB97M-V": {"on_each_member's_sign": {"agree": 8, "disagree": 0}, "on_each_pair's_order": {"agree": 27, "disagree": 1}, "mean_difference": -0.7, "mean_absolute_difference_as_percent_of_the_mean_size": 3.9, "mean_absolute_difference_in_changes_between_members_as_percent_of_their_mean_size": 11.1}, "CCSD(T) against ωB97M-V": {"on_each_member's_sign": {"agree": 8, "disagree": 0}, "on_each_pair's_order": {"agree": 27, "disagree": 1}, "mean_difference": 0.1, "mean_absolute_difference_as_percent_of_the_mean_size": 3.0, "mean_absolute_difference_in_changes_between_members_as_percent_of_their_mean_size": 7.9}}}]}